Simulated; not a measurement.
{"formula": "CaMgZnAl", "space_group": "F-43m", "property": "orbital make-up of the electronic states", "method": {"name": "r²SCAN, with Löwdin's projections of the states", "program": "our DFT code", "known_error": "In our tests on 61 crystals, our DFT code and VASP agreed within 0.05 eV on a centre and 1 point on a share nine times in ten, but another choice of orbitals often changes a share by 10 to 60% of itself, and typically moves a centre by 0.1 eV, or by 0.3 for an early metal's d and 0.7 for a metal's p."}, "notes": ["Our DFT code projects the states on free atoms' orbitals, made orthogonal by Löwdin's method, and our own script averages over energy, so counts and shares are approximate.", "A shell's centre is the mean energy of the middle 80% of its filled states, over all its element's atoms, and its marks are the means around their 10% and 90% points. Its count includes its share of the bonds, so a formally empty shell has one too.", "In our tests against measurement (in arXiv:1505.05245 and arXiv:2007.11150), r²SCAN put the d states of Zn and Cd 1.6 to 3.2 eV too high.", "Energies are from the Fermi level, and states are counted down to −17 eV. A shell may have gaps between its marks, so its centre is a mean and needn't be a level. Weight in a distant band can pull a mark far out, and the centre too.", "Densities of states are of both spins, and are converged to about 5%, except beside narrow peaks and in dips. Those at the Fermi level are averaged over about 0.1 eV, so beside a steep edge they take in its tail.", "The rest of the states lies in shells that aren't named, such as most elements' outer s, or in no orbital, as between the atoms. Most metals' empty p shells aren't projected on, so their neighbours' counts and shares take in part of that weight.", "The empty d shell of Ca is projected on for the shares, and not for the counts.", "The d shell of Ca is wide enough to take in part of the neighbours' states, so its weight at the Fermi level can be too high."], "values": {"filled_shells": {"Zn 3d": {"electrons_per_atom": 10.0, "centre_eV": -7.43, "lower_mark_eV": -7.5, "upper_mark_eV": -7.4}, "Al 3p": {"electrons_per_atom": 3.4, "centre_eV": -1.95, "lower_mark_eV": -4.7, "upper_mark_eV": -0.6}}, "states_at_the_fermi_level_per_eV_per_atom": 0.27, "mean_states_per_eV_per_atom_in_ranges_from_the_fermi_level": {"−1.5 to 0 eV": 0.45, "−0.3 to 0 eV": 0.26, "0 to 0.3 eV": 0.36, "0 to 1.5 eV": 0.35}, "shares_at_the_fermi_level_percent": {"Al 3p": 37, "Ca 3d": 26, "the rest": 36}, "states_at_the_fermi_level_per_eV_per_atom_of_its_element": {"Ca 3d": 0.28, "Zn 3d": 0.005, "Al 3p": 0.4}}, "structure": {"cell": {"a": 6.963}, "sites": [["Ca", "4a", 0, 0, 0], ["Mg", "4b", 0.5, 0.5, 0.5], ["Zn", "4c", 0.25, 0.25, 0.25], ["Al", "4d", 0.75, 0.75, 0.75]], "relaxed_in": "r²SCAN", "starting_structure": "a calculated one from the Alexandria database"}, "ground_state": {"method": "r²SCAN", "program": "our DFT code", "energy_above_hull_meV_per_atom": 112, "magnetic_order": "none"}, "notes_on_the_results": {"notes": ["Within 1.5 eV of the Fermi level the density of states, per eV and atom and averaged over about 0.1 eV, is highest (0.57) at −0.80 eV. It stays above half of that from −2.28 to −0.33 eV, which reaches beyond those 1.5 eV. Within 1.5 eV of the Fermi level it is lowest (0.16) at +0.65 eV."]}, "run_times": {"this_property": ["Our DFT code, r²SCAN single point with density of states, 2 runs (4 atoms, 9×9×9 k-mesh, 16×16×16 k-mesh for the density of states): 19 to 20 s each on 4 vCPUs (Intel Xeon).", "Of these, the runs added for the analysis of the shells (methods run: r²SCAN) used 76 vCPU-seconds.", "Of these, the runs added for the analysis of the Fermi level (methods run: r²SCAN) used 80 vCPU-seconds.", "A calculation may also rest on runs that weren't added for it."]}}